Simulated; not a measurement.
{"formula": "NaSr2OsO6", "space_group": "P-1", "property": "magnetic ground state among collinear orders", "method": {"name": "r²SCAN", "program": "dft", "known_error": "On oxides and halides that come out as metals without a U in our tests, it told rightly whether a magnet has a net moment or is an antiferromagnet in 25 of 44, and gave moments to 32 of 38 that have no magnetic order. Its competing phases and elements may have used any of our builds. Put on one zero, their energies agreed within 0.13 meV per atom in nine of ten, but about one magnetic run in fifty ended in another state."}, "notes": ["The moments are spins alone, and a site's is that within a sphere whose radius is about 0.4 of its atom's shortest bond. That holds only a third to three quarters of a 4d or 5d ion's spin.", "A label such as O1 counts that element's sites, in the structure's order.", "The values with spin–orbit coupling rest on a further run, with no atom moved and the spins started along c. All the others leave it out.", "The polarisation is averaged over about 0.1 eV.", "The crystal's structure is within 0.1 Å of space group C2/m.", "Without a U, r²SCAN can turn an insulating oxide or halide with moments into a metal.", "The magnetic orders were compared without spin–orbit coupling, which is strong on Os, and can change which is lowest.", "r²SCAN can give a metal moments that are too large, or that the real one lacks, and can choose the wrong order."], "caution": "Some of these results are doubtful; see the notes after them.", "structure": {"cell": {"a": 5.66, "b": 5.678, "c": 5.759, "alpha": 60.54, "beta": 89.49, "gamma": 60.12}, "sites": [["Na", "1a", 0, 0, 0], ["Sr", "2i", 0.2432, 0.508, 0.7386], ["Os", "1f", 0.5, 0, 0.5], ["O", "2i", 0.2262, 0.9931, 0.3246], ["O", "2i", 0.2339, 0.4569, 0.3218], ["O", "2i", 0.3591, 0.9235, 0.8054]], "relaxed_in": "r²SCAN", "starting_structure": "a calculated one from the Alexandria database"}, "values": {"magnetic_order": "ferromagnetic", "kind_of_order_is_decided_in_this_method": true, "net_moment_μB_per_formula_unit": 1.0, "magnetisation_T": 0.088, "site_moments_μB": {"Os": 0.44, "O1": 0.04, "O2": 0.04}, "spin_polarisation_at_fermi_level_percent": 100, "whole_band_gap_of_the_insulating_spin_eV": 1.79, "with_spin_orbit": {"sizes_of_spin_moments_μB": {"Os": 0.41}, "net_spin_moment_μB_per_formula_unit": 0.94}, "without_it_on_the_same_k_points": {"sizes_of_spin_moments_μB": {"Os": 0.44}, "net_spin_moment_μB_per_formula_unit": 1.0}, "list_of_orders": [{"order": "parallel spins", "energy_meV_per_magnetic_atom": 0}, {"order": "spins opposed in half of the Os–Os pairs at 5.64 Å", "energy_meV_per_magnetic_atom": 9.2}, {"order": "spins opposed in 1/3 of the Os–Os pairs at 5.64 Å", "energy_meV_per_magnetic_atom": 10.0}, {"order": "spins opposed in all of the Os–Os pairs at 5.64 Å", "energy_meV_per_magnetic_atom": 17.7}]}, "ground_state": {"method": "r²SCAN", "program": "dft", "energy_above_hull_meV_per_atom": 9}, "notes_on_the_results": {"notes": ["By their coarse meshes of k-points, the list's energies can be several meV off.", "The crystal's relaxation began in space group R-3 with 10 atoms in the primitive cell, and didn't keep that symmetry.", "The crystal lies 9 meV per atom above another structure of this formula, one from OQMD in space group P2_1/c.", "This is the lowest state found from eight collinear starts. The list's distances and energies, per Os, are from rougher runs with fewer k-points, on the structure to which parallel spins first relaxed. With the two compared states relaxed and with the full k-points, the best other state (spins opposed in 1/3 of the pairs at 5.64 Å) lies 9.0 meV per Os higher. The list leaves out further states, from +25 up.", "Parallel spins gain 10.8 meV per Os on leaving the crystal's symmetry, under which the electrons share a degenerate level's orbitals equally. That comes from filling some of those orbitals rather than others, together with the distortion, and mostly from the filling if the atoms hardly move.", "It is a half-metal, with its gap in the minority spin."]}}